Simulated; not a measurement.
{"molecule": "SnCl2I2", "what": "The cross section and rate for the ionisation of dichlorodiiodotin by electrons, with its polarisability, in the gas", "formula": "Cl2I2Sn", "about": "Each species is calculated as one molecule in vacuum, in its lowest form found. Molecules are chosen to fill series, and some have never been made.", "series": ["The ions of MCl2I2, in the gas", "The ions of SnI2X2, in the gas", "The ions of SnCl2X2, in the gas", "The ions of SnClₙI2, in the gas", "The ions of SnCl₄₋ₙIₙ, in the gas", "The ions of SnCl2Iₙ, in the gas"], "method": {"structure": "The lowest form found of the neutral, a singlet, from starts that the learned potential OrbMol-v2 proposed. It was relaxed in ωB97X-D3(BJ), in PySCF.", "cross_section": "The binary-encounter-Bethe (BEB) model of Kim and Rudd (Phys. Rev. A 50, 3954), a formula with no fitted constant, on the binding and kinetic energies of Hartree–Fock orbitals from PySCF 2.15.1. Those are in def2-TZVP. The level with the largest share (91%) of the orbital that ωB97X-D3(BJ)'s ion lacks is moved to ωB97M-V's vertical ionisation energy, as is any that lies above that, and the others keep Hartree–Fock's energies, which are often too deep. The rates depend strongly on those levels, so they're rougher than the peak. It's the total over all the ions that a collision gives, but leaves out excitation followed by autoionisation. Orbitals of like energies are listed together. Atoms beyond Ne have that basis uncontracted, and SBKJC core potentials, after Huo and Kim (Chem. Phys. Lett. 319, 576). Ionisation from those cores is left out.", "on_G₀W₀'s_levels": "The same sum, on ωB97X-D3(BJ)'s orbitals in that basis, with their binding energies from PySCF's G₀W₀ (density-fitted, by analytic continuation), and with no level moved. Each estimates a band of the photoelectron spectrum, without spin–orbit coupling, though beyond about 20 eV a real band often breaks up into satellites. Levels that DFT puts deeper than 40 eV only keep DFT's energies, and are marked so. A level's make-up is Löwdin's, in the free atoms' orbitals.", "dipole_and_polarisability": "ωB97M-V without its VV10 term, in PySCF, with all electrons in x2c-TZVPPall and diffuse functions. The polarisability is the electronic part alone, from the dipole in small static fields."}, "checks_against_measurements": ["On 13 measured peak cross sections of main-group molecules (etchants, CO2 and halides of Si, Ga, Ge and Sn), BEB on Hartree–Fock's levels is off by a mean of 1.54 Å² (20.6%), and it misses the limits that were set beforehand (20% in values, 50% in their differences, and 85% of those with the right sign). Its mean signed error is -9.8%, and its largest is 3.71 Å². Its differences between related molecules are 38% off, and 10 of the 11 that are clearly not zero have the right sign. On those 13, BEB on G₀W₀'s levels is off by 22.7%, and misses the limits too. On 7 more (alcohols, oxides of nitrogen and C2H2), which are too few to judge, the two are off by 12.5% and 20.6%, or 16.1% and 19.5% with a rough value for SiMe4.", "The rates, and the cross sections away from the peak, aren't checked.", "On 240 measured photoelectron bands up to 20 eV, of 50 small closed-shell molecules with no metal (matched in order), G₀W₀ is off by a mean of 0.24 eV (1.6%) and at most 1.0 eV, which passes the limit of 3% that was set beforehand. On 58 measured first bands of closed shells, many with heavy atoms, G₀W₀ is off by a mean of 0.15 eV (1.3%) and at most 0.5 eV, which passes the limit of 3% that was set beforehand. Radicals' aren't checked.", "On 16 measured polarisabilities (of hydrides, halides, three metallocenes and OsO4), ωB97M-V is off by a mean of 0.31 Å³ (3.6%), which passes the limit of 6% that was set beforehand, as do its trends. It had no case like this one, so this counts as unchecked."], "vertical_ionisation_energy_eV": {"ωB97M-V": 10.04, "PBE0-D3(BJ)": 9.73, "r²SCAN-D4": 9.57, "B2GP-PLYP-D3(BJ)": 9.98, "CCSD(T)": 10.0}, "Hartree–Fock_orbitals_[binding_eV,kinetic_eV,electrons]": [[10.8, 13.7, 2, "moved to the ionisation energy"], [11.0, 13.7, 4], [11.2, 13.3, 2], [12.0, 17.5, 2], [12.8, 23.8, 2], [12.9, 20.0, 2], [13.2, 22.5, 2], [14.1, 17.5, 4], [14.6, 20.2, 2], [18.0, 14.4, 2], [24.9, 10.2, 2], [25.5, 9.5, 2], [29.9, 13.9, 4]], "BEB_cross_section_Å²": {"12 eV": 0.81, "15 eV": 3.74, "20 eV": 8.79, "30 eV": 14.7, "50 eV": 18.6, "70 eV": 18.7, "100 eV": 17.4, "200 eV": 12.9, "500 eV": 7.17, "1000 eV": 4.25}, "its_peak": {"eV": 61, "Å²": 18.8}, "BEB_rate_coefficient_for_Maxwellian_electrons_m³_per_s": {"kT = 2 eV": {"value": 5.4e-16, "with_the_methods'_highest_and_lowest_ionisation_energies": [5.4e-16, 6e-16]}, "kT = 3 eV": {"value": 4.7e-15, "with_the_methods'_highest_and_lowest_ionisation_energies": [4.7e-15, 5e-15]}, "kT = 5 eV": {"value": 3e-14, "with_the_methods'_highest_and_lowest_ionisation_energies": [3e-14, 3.2e-14]}, "kT = 10 eV": {"value": 1.5e-13, "with_the_methods'_highest_and_lowest_ionisation_energies": [1.5e-13, 1.5e-13]}}, "on_G₀W₀'s_levels": {"G₀W₀_levels_[binding_eV,kinetic_eV,electrons,make-up]": [[10.4, 14.1, 4, "97% I 5p"], [10.7, 14.1, 4, "90% I 5p"], [11.4, 19.2, 2, "49% Cl 3p, 47% I 5p"], [12.1, 21.1, 2, "81% Cl 3p"], [12.1, 23.1, 4, "96% Cl 3p"], [13.2, 16.3, 4, "46% Cl 3p, 30% I 5p"], [13.7, 20.1, 2, "77% Cl 3p"], [16.8, 14.1, 2, "32% Cl 3p, 31% Sn 5s"], [21.9, 10.2, 4, "83% I 5s"], [25.0, 14.7, 2, "89% Cl 3s"], [25.5, 13.0, 2, "80% Cl 3s"]], "BEB_cross_section_Å²": {"12 eV": 1.06, "15 eV": 4.69, "20 eV": 10.2, "30 eV": 16.6, "50 eV": 20.6, "70 eV": 20.6, "100 eV": 19.0, "200 eV": 14.0, "500 eV": 7.73, "1000 eV": 4.57}, "its_peak": {"eV": 59, "Å²": 20.8}, "BEB_rate_coefficient_for_Maxwellian_electrons_m³_per_s": {"kT = 2 eV": 6.7e-16, "kT = 3 eV": 5.7e-15, "kT = 5 eV": 3.6e-14, "kT = 10 eV": 1.7e-13}, "agreement": "Its first level, at 10.35 eV, is within 1% of ωB97M-V's vertical ionisation energy without its spin–orbit shift. Its peak is 10% above that on Hartree–Fock's levels, and its rate at kT = 3 eV is 21% above theirs."}, "in_ωB97M-V": {"dipole_moment_D": 1.43, "mean_polarisability_Å³": 20.4}, "atoms_in_ωB97X-D3(BJ)_Å": "Sn 0.000 0.000 0.000; Cl 1.702 -1.196 -0.964; Cl 0.735 2.165 0.168; I -0.478 -0.936 2.379; I -2.093 -0.077 -1.542", "run_times": ["ωB97X-D3(BJ) relaxations of a neutral species, with its vibrations, and its single points in four functionals and with spin–orbit coupling, and its ions at that structure, its Hartree–Fock orbitals and its dipole in small fields, in PySCF (5 atoms): 814 s on 8 vCPUs (AMD EPYC).", "ωB97X-D3(BJ) single points of a neutral and its cation, with the neutral's Hartree–Fock orbitals and G0W0 levels, in PySCF (5 atoms): 129 s on 8 vCPUs (AMD EPYC)."]}